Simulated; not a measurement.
{"formula": "ScMg5Ag4", "space_group": "P4/mmm", "property": "Bader charges", "method": {"name": "r²SCAN, with Bader's analysis of the density", "program": "our DFT code", "known_error": "In our tests on over 100 crystals, our DFT code's and VASP's mean charges of an element differed by 0.01 e in the median, and by about 0.3 e at most, in perchlorates, where our DFT code's match a calculation with all the electrons."}, "notes": ["Sites are numbered by element in the order of the structure's list, and are given only where an element's atoms differ by 0.05 e or more.", "A Bader charge is not an oxidation state: in a salt it's usually smaller, and in an alloy it also counts how the atoms share the space.", "Our own script averages the atoms' charges, and gives any maximum of the density on a bond between two like atoms of a non-metal or metalloid to those atoms.", "Electrons between the atoms, as in an electride, count as an atom's unless the density has a maximum there."], "caution": "The crystal's structure or ground state is in some doubt; see the notes after the results.", "structure": {"cell": {"a": 3.271, "c": 17.896}, "sites": [["Sc", "1a", 0, 0, 0], ["Mg", "1d", 0.5, 0.5, 0.5], ["Mg", "2h", 0.5, 0.5, 0.1256], ["Mg", "2h", 0.5, 0.5, 0.3126], ["Ag", "2g", 0, 0, 0.2189], ["Ag", "2g", 0, 0, 0.4064]], "relaxed_in": "r²SCAN", "starting_structure": "a calculated one from the Alexandria database"}, "values": {"mean_charges_e": {"Sc": 0.77, "Mg": 1.16, "Ag": -1.64}, "charges_of_unlike_sites_e": {"Mg1": 1.55, "Mg2": 0.56, "Mg3": 1.55, "Ag1": -1.72, "Ag2": -1.55}, "mean_basin_volumes_Å3": {"Sc": 19.5, "Mg": 9.9, "Ag": 30.6}}, "ground_state": {"method": "r²SCAN", "program": "our DFT code", "energy_above_hull_meV_per_atom": 35, "magnetic_order": "ferromagnetic"}, "notes_on_the_results": {"notes": ["The remaining notes are on the crystal's structure and ground state.", "DFT often gives a metal weak moments that the real one lacks, so this one's may not be real."]}, "run_times": {"this_property": ["Our DFT code, r²SCAN single point with Bader charges (10 atoms, 484 k-points, spin-polarised): 28 s on 16 vCPUs (AMD EPYC)."]}}